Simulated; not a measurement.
{"formula": "VSbSe", "space_group": "C2/m", "property": "electric field gradients and quadrupole couplings", "method": {"name": "r²SCAN+rVV10", "program": "dft", "known_error": "In our tests on 74 crystals, none a known magnet or with a U, 83 quadrupole couplings lay typically 10% from the measured ones, but small ones can be far off, and in four salts with nearly degenerate d orbitals Fe's Mössbauer splittings were mostly 1.6 to 3 times too large."}, "notes": ["The gradients are for atoms at rest. Vzz is the tensor's principal value of largest size. A coupling is the size of eQVzz/h, for the isotope's tabulated quadrupole moment Q (Stone, IAEA, INDC(NDS)-0833, 2021).", "Spin–orbit coupling is left out, which can move the gradients at and beside Sb. In our tests it moved some heavy elements' by next to nothing, and Bi's in Bi₂Se₃ by over half.", "The gradients are those of the magnetic state, whose order, uneven filling of the orbitals or slight distortion can give a site a gradient or an asymmetry that the structure's symmetry forbids. Where it makes a site's atoms differ, the largest is given. An NQR line leaves out the hyperfine field of that order, which would split it.", "The remaining notes are on the crystal's structure and ground state.", "r²SCAN+rVV10 can give a metal moments that are too large, or that the real one lacks, and can choose the wrong order."], "caution": "Some of these results are doubtful; see the notes after them.", "structure": {"cell": {"a": 14.405, "b": 3.371, "c": 6.92, "beta": 122.98}, "sites": [["V", "4i", 0.2396, 0, 0.3075], ["Sb", "4i", 0.1507, 0, 0.8289], ["Se", "4i", 0.3886, 0, 0.7124]], "relaxed_in": "r²SCAN+rVV10", "starting_structure": "a calculated one from the Alexandria database"}, "values": {"sites": {"V": {"Vzz_1e21_V_per_m2": 2.37, "asymmetry": 0.83, "isotope": "51V", "quadrupole_coupling_size_MHz": 2.98, "highest_NQR_line_MHz": 0.593}, "Sb": {"Vzz_1e21_V_per_m2": -35.7, "asymmetry": 0.12, "Vzz_axis": "at 40° to its shortest bond (to V)", "isotope": "121Sb", "quadrupole_coupling_size_MHz": 469, "highest_NQR_line_MHz": 140}, "Se": {"Vzz_1e21_V_per_m2": -4.82, "asymmetry": 0.1}}}, "ground_state": {"method": "r²SCAN+rVV10", "program": "dft", "energy_above_hull_meV_per_atom": 211, "magnetic_order": "antiferromagnetic"}, "notes_on_the_results": {"notes": ["By Löwdin's projections, Sb's p orbital along the axis of Vzz holds 1.35 electrons, and the two across it 0.99 each on average. These counts move charge from anions to cations, so they compare only between sites with like neighbours, and to about 0.03 electron. In our tests such counts followed large changes of a gradient, but not always those of about 10%.", "At V and Se, a coarser mesh of k-points may change the gradient by up to a quarter, or by 0.04 × 10²¹ V/m² where it is small.", "Where the asymmetry is near 1, Vzz's sign and axis say little."]}, "run_times": {"this_property": ["r²SCAN+rVV10 single point with electric field gradients, 2 runs (12 atoms, spin-polarised): 35 s (400 k-points) and 62 s (735 k-points) on 16 vCPUs (AMD EPYC).", "r²SCAN+rVV10 single point (12 atoms, 400 k-points, spin-polarised): 52 s on 16 vCPUs (AMD EPYC).", "Together these used 40 vCPU-minutes."]}}